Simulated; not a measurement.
{"formula": "Sc4OsHg3", "space_group": "P4/mmm", "property": "electric field gradients and quadrupole couplings", "method": {"name": "r²SCAN", "program": "dft", "known_error": "These runs use's own PAW data, which differ from the ground state's."}, "notes": ["The gradients are for atoms at rest. Vzz is the tensor's principal value of largest size. A coupling is the size of eQVzz/h, for the isotope's tabulated quadrupole moment Q (Stone, IAEA, INDC(NDS)-0833, 2021). A site's number counts its element's sites in the structure's order.", "Spin–orbit coupling is left out, which can move the gradients at and beside Os and Hg. In our tests it moved some heavy elements' by next to nothing, and Bi's in Bi₂Se₃ by over half."], "caution": "Some of these results are doubtful; see the notes after them.", "structure": {"cell": {"a": 3.326, "c": 14.505}, "sites": [["Sc", "2g", 0, 0, 0.104], ["Sc", "2g", 0, 0, 0.3678], ["Os", "1c", 0.5, 0.5, 0], ["Hg", "1d", 0.5, 0.5, 0.5], ["Hg", "2h", 0.5, 0.5, 0.2374]], "relaxed_in": "r²SCAN", "starting_structure": "a calculated one from the Alexandria database"}, "values": {"sites": {"Sc1": {"Vzz_1e21_V_per_m2": 1.15, "asymmetry": 0.0, "isotope": "45Sc", "quadrupole_coupling_size_MHz": 6.11, "highest_NQR_line_MHz": 1.31}, "Sc2": {"Vzz_1e21_V_per_m2": 0.14, "asymmetry": 0.0, "isotope": "45Sc", "quadrupole_coupling_size_MHz": 0.72, "highest_NQR_line_MHz": 0.154}, "Os": {"Vzz_1e21_V_per_m2": 16.3, "asymmetry": 0.0, "isotope": "189Os", "quadrupole_coupling_size_MHz": 339, "highest_NQR_line_MHz": 170}, "Hg1": {"Vzz_1e21_V_per_m2": -14.5, "asymmetry": 0.0, "Vzz_axis": "along c", "isotope": "201Hg", "quadrupole_coupling_size_MHz": 136, "highest_NQR_line_MHz": 67.9}, "Hg2": {"Vzz_1e21_V_per_m2": -7.29, "asymmetry": 0.0, "Vzz_axis": "along c", "isotope": "201Hg", "quadrupole_coupling_size_MHz": 68.2, "highest_NQR_line_MHz": 34.1}}}, "ground_state": {"method": "r²SCAN", "program": "dft", "energy_above_hull_meV_per_atom": 6, "magnetic_order": "none"}, "notes_on_the_results": {"notes": ["At Sc1, Sc2 and Os, a coarser mesh of k-points may change the gradient by up to a quarter, or by 0.04 × 10²¹ V/m² where it is small.", "We haven't compared a gradient at Os, Hg1 and Hg2 with measurement, so the known error doesn't cover it."]}, "run_times": {"this_property": ["r²SCAN single point with electric field gradients (8 atoms, 2,592 k-points): 54 s on 4 vCPUs (Intel Xeon).", "r²SCAN single point with electric field gradients on a coarser k-mesh as a check (8 atoms, 1,176 k-points): 71 s on 4 vCPUs (Intel Xeon).", "Together these used 8.3 vCPU-minutes."]}}